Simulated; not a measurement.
{"formula": "Ni3Ti2Te3O16", "space_group": "Cm", "property": "relaxed structure and formation energy", "method": {"name": "r²SCAN+U (U = 2.4 eV on Ni and 1.4 eV on Ti)", "program": "dft", "known_error": "On oxides and halides with a U in our tests, it missed measured formation enthalpies by 0.03 eV per atom and volumes by 1% on average. Its competing phases and elements may have used any of our builds. Put on one zero, their energies agreed within 0.13 meV per atom in nine of ten, but about one magnetic run in fifty ended in another state."}, "notes": ["A learned potential took the relaxation's first steps, and DFT finished it. No distortion of lower symmetry was looked for, except any that an order of spins or orbitals brings, so the crystal may be unstable against one.", "The values with spin–orbit coupling rest on a further run, with no atom moved and the spins started along c. All the others leave it out.", "The hull is built from a list of measured and predicted phases of these elements, in the same method. Most of those were relaxed by a learned potential and then loosely by DFT, which in a few left the potential's cell as it was.", "The energies of the metals with a U, and of O₂, F₂ and Cl₂, each have a shift that is fitted to measured formation enthalpies.", "A label such as Ni1 counts that element's sites, in the structure's order.", "The formation energy is relative to Ni's fitted energy, Ti's fitted energy, trigonal Te and O₂'s fitted energy.", "Its gap is called direct or indirect in the zone of the magnetic cell, which is twice as large as the crystal's primitive cell and folds its bands.", "In our tests on oxides of divalent Mn or Ni, the gap in r²SCAN with a U was mostly too narrow, by up to 1.8 eV.", "r²SCAN+U can choose the wrong magnetic order, or give one to a crystal that really has none."], "structure": {"cell": {"a": 10.481, "b": 5.988, "c": 9.229, "beta": 91.16}, "sites": [["Ni", "2a", 0, 0, 0], ["Ni", "4b", 0.0999, 0.2491, 0.4947], ["Ti", "2a", 0.5409, 0, 0.7505], ["Ti", "2a", 0.8595, 0, 0.3032], ["Te", "2a", 0.3516, 0, 0.5043], ["Te", "4b", 0.2515, 0.2508, 0.0075], ["O", "2a", 0.0107, 0, 0.378], ["O", "2a", 0.1744, 0, 0.1156], ["O", "2a", 0.1936, 0, 0.5981], ["O", "2a", 0.327, 0, 0.9001], ["O", "2a", 0.5023, 0, 0.3935], ["O", "2a", 0.6657, 0, 0.6345], ["O", "2a", 0.6854, 0, 0.1275], ["O", "2a", 0.8232, 0, 0.8901], ["O", "4b", 0.0978, 0.2525, 0.8973], ["O", "4b", 0.277, 0.25, 0.3899], ["O", "4b", 0.3996, 0.2776, 0.1243], ["O", "4b", 0.4394, 0.2105, 0.6364]], "relaxed_in": "r²SCAN+U (U = 2.4 eV on Ni and 1.4 eV on Ti)", "before_relaxation": {"source": "a calculated one from the Alexandria database", "space_group": "Cm", "cell": {"a": 10.613, "b": 6.05, "c": 9.356, "beta": 91.72}, "sites": [["Ni", "2a", 0, 0, 0], ["Ni", "4b", 0.1029, 0.2492, 0.4935], ["Ti", "2a", 0.5455, 0, 0.7489], ["Ti", "2a", 0.8604, 0, 0.3026], ["Te", "2a", 0.3551, 0, 0.5035], ["Te", "4b", 0.2517, 0.2509, 0.0079], ["O", "2a", 0.0115, 0, 0.3778], ["O", "2a", 0.1741, 0, 0.116], ["O", "2a", 0.197, 0, 0.5955], ["O", "2a", 0.326, 0, 0.9003], ["O", "2a", 0.5051, 0, 0.3929], ["O", "2a", 0.6694, 0, 0.6341], ["O", "2a", 0.6856, 0, 0.1281], ["O", "2a", 0.8231, 0, 0.8899], ["O", "4b", 0.0971, 0.2529, 0.8966], ["O", "4b", 0.2793, 0.2519, 0.3893], ["O", "4b", 0.4007, 0.2779, 0.1251], ["O", "4b", 0.4436, 0.2103, 0.6359]]}}, "values": {"formation_energy_eV_per_atom": -1.599, "energy_above_hull_meV_per_atom": 141, "band_gap_eV": 1.14, "gap_is_direct": false, "least_direct_gap_eV": 1.15, "density_g_per_cm3": 5.22, "volume_Å3_per_atom": 12.06, "magnetic_order": "antiferromagnetic", "kind_of_order_is_decided_in_this_method": true, "net_moment_μB_per_formula_unit": 0.0, "formation_energy_with_spin_orbit_eV_per_atom": -1.59, "band_gap_with_spin_orbit_eV": 1.14, "dimensions_of_bonding": 3, "is_polar": true, "nearest_neighbours_Å": {"Ti–O": 1.71, "Te–O": 1.88, "Ni–O": 2.02}, "neighbours": {"Ni1 and Ni2": "6 O at 2.02 to 2.16 Å [NiO₆ octahedron, angles 78 to 103°]", "Ti1": "6 O (1 at 1.71, 4 at 1.95 to 2.09 and 1 at 2.66 Å) [TiO₆ octahedron, uneven bonds, angles 80 to 101°]", "Ti2": "6 O (3 at 1.72 to 1.91 and 3 at 2.17 to 2.42 Å) [TiO₆ octahedron, uneven bonds, angles 69 to 105°]", "Te1 and Te2": "6 O at 1.88 to 2.00 Å [TeO₆ octahedron, angles 80 to 98°]", "O1 and O6": "1 Ti at 1.71 to 1.72 Å and 2 Ni at 2.05 to 2.09 Å", "O2 and O8": "2 Te at 1.98 to 2.00 Å and 1 Ni at 2.09 to 2.10 Å", "O3 and O5": "1 Te at 1.88 to 1.90 Å and 2 Ni at 2.02 to 2.03 Å", "O4 and O7": "2 Te at 1.97 to 1.99 Å (97 to 99° apart) and 1 Ti at 2.42 to 2.66 Å", "O9, O10 and O12": "1 Te at 1.89 to 1.98 Å, 1 Ni at 2.07 to 2.16 Å and 1 Ti at 1.91 to 2.09 Å", "O11": "1 Te at 1.88 Å, 1 Ni at 2.06 Å and 1 Ti at 2.17 Å"}, "shortest_distances_of_other_pairs_Å": {"Ni–Ti": 2.88, "Ni–Ni": 2.98}, "lowest_mixture_of_other_formulas": [{"formula": "NiTeO4", "space_group": "P2_1/c", "share_of_atoms": 0.75, "formation_energy_eV_per_atom": -1.219, "structure_is_from": "the Materials Project"}, {"formula": "TiO2", "space_group": "I4_1/amd", "share_of_atoms": 0.25, "formation_energy_eV_per_atom": -3.301, "structure_is_from": "the Materials Project"}], "energy_above_that_mixture_meV_per_atom": 141}, "notes_on_the_results": {"notes": ["Through its 6 O, Ni1 shares edges with 1 Ti and 4 Te, and corners with 2 Ti. Through its 6 O, Ni2 shares edges with 2 Ni, 1 Ti and 2 Te, and corners with 2 Ti. Through its 6 O, Ti1 shares edges with 2 Ni and 1 Te, and corners with 2 Ni and 4 Te. Through its 6 O, Ti2 shares edges with 1 Ni and 2 Te, and corners with 4 Ni and 2 Te. Through its 6 O, Te1 shares edges with 4 Ni and 1 Ti, and corners with 2 Ti. Through its 6 O, Te2 shares edges with 2 Ni, 1 Ti and 2 Te, and corners with 2 Ti.", "The TiO₂ in the mixture lies 8 meV per atom below its usual form, which is in space group P4_2/mnm (COD 9001681).", "No other structure of this formula was found to lie lower.", "Occupations of the d shells' natural orbitals, out of 1 for each spin, with U = 2.4 eV on Ni and 1.4 eV on Ti: Ni1, majority 1.00 × 3, 0.99 × 2 and minority 1.00, 0.99 × 2, 0.16, 0.14; Ni2, majority 1.00 × 2, 0.99 × 3 and minority 1.00, 0.99 × 2, 0.16, 0.14; Ti1, majority 0.31, 0.27, 0.22, 0.21, 0.10 and minority 0.32, 0.27, 0.20, 0.18, 0.10; Ti2, majority 0.30, 0.25, 0.21 × 2, 0.14 and minority 0.29, 0.25, 0.21, 0.17, 0.16."]}, "run_times": {"relaxation_and_ground_state": ["The learned potential PET-OMat, first guess at the structure, which DFT may not use (24 atoms): 9 s on 4 vCPUs (Intel Xeon).", "r²SCAN+U single point, 2 runs (24 atoms): 29 s (60 k-points, light settings) and 44 s (36 k-points, spin-polarised) on 4 vCPUs (AMD EPYC).", "r²SCAN+U single point, 18 runs (spin-polarised): from 13 s (24 atoms, 60 k-points, light settings) to 54 s (48 atoms, 50 k-points, light settings) on 16 vCPUs (AMD EPYC), summing to 10 min.", "r²SCAN+U relaxation (24 atoms, 60 k-points, spin-polarised, 8 steps): 44 s on 16 vCPUs (AMD EPYC).", "r²SCAN+U single point with band energies, 3 runs (48 atoms, spin-polarised): from 30 s (12 k-points, bands at 14 k-points) to 2.4 min (64 k-points, bands at 66 k-points) on 16 vCPUs (AMD EPYC), summing to 4.1 min.", "r²SCAN+U+SOC single point with band energies (48 atoms, 12 k-points, bands at 14 k-points): 95 s on 16 vCPUs (AMD EPYC).", "Together these used 4.5 vCPU-hours."]}}